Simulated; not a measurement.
{"formula": "HfPdIn5", "space_group": "P4/mmm", "property": "Bader charges", "method": {"name": "r²SCAN, with Bader's analysis of the density", "program": "our DFT code", "known_error": "In our tests on over 100 crystals, our DFT code's and VASP's mean charges of an element differed by 0.01 e in the median, and by about 0.3 e at most, in perchlorates, where our DFT code's match a calculation with all the electrons."}, "notes": ["Sites are numbered by element in the order of the structure's list, and are given only where an element's atoms differ by 0.05 e or more.", "A Bader charge is not an oxidation state: in a salt it's usually smaller, and in an alloy it also counts how the atoms share the space.", "Our own script averages the atoms' charges, and gives any maximum of the density on a bond between two like atoms of a non-metal or metalloid to those atoms.", "Electrons between the atoms, as in an electride, count as an atom's unless the density has a maximum there.", "The values leave out spin–orbit coupling."], "values": {"mean_charges_e": {"Hf": 1.15, "Pd": -0.8, "In": -0.07}, "charges_of_unlike_sites_e": {"In1": -0.3, "In2": -0.01}, "mean_basin_volumes_Å3": {"Hf": 18.1, "Pd": 20.6, "In": 23.2}}, "structure": {"cell": {"a": 4.653, "c": 7.142}, "sites": [["Hf", "1a", 0, 0, 0], ["Pd", "1b", 0, 0, 0.5], ["In", "1c", 0.5, 0.5, 0], ["In", "4i", 0, 0.5, 0.2876]], "relaxed_in": "r²SCAN", "starting_structure": "a calculated one from the Alexandria database"}, "ground_state": {"method": "r²SCAN", "program": "our DFT code", "energy_above_hull_meV_per_atom": 89, "magnetic_order": "none"}, "run_times": {"this_property": ["Our DFT code, r²SCAN single point with Bader charges (7 atoms, 576 k-points): 13 s on 4 vCPUs (AMD EPYC)."]}}